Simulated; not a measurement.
{"formula": "ZnMnCl4", "space_group": "P2/m", "property": "altermagnetism and spin splitting", "method": {"name": "r²SCAN+U+rVV10 (U = 1.7 eV on Mn)", "program": "dft", "known_error": "Its classing of a given order agreed with a second analysis for all 137 antiferromagnets in our tests, so it is as sure as the calculated order and structure."}, "notes": ["These values belong to the calculated collinear order, which may well not be the real one, and another order would have others.", "The remaining notes are on the crystal's structure and ground state.", "In our tests on five chlorides and bromides, the gap in r²SCAN with a U was up to 1.5 eV too narrow.", "r²SCAN+U+rVV10 can choose the wrong magnetic order, or give one to a crystal that really has none."], "values": {"is_altermagnet": false, "largest_spin_moment_within_a_sphere_μB": 4.48}, "structure": {"cell": {"a": 6.266, "b": 3.609, "c": 6.173, "beta": 109.65}, "sites": [["Zn", "1a", 0, 0, 0], ["Mn", "1e", 0.5, 0.5, 0], ["Cl", "2m", 0.2454, 0, 0.7619], ["Cl", "2n", 0.2369, 0.5, 0.2355]], "relaxed_in": "r²SCAN+U+rVV10 (U = 1.7 eV on Mn)", "starting_structure": "a calculated one from the Open Quantum Materials Database"}, "ground_state": {"method": "r²SCAN+U+rVV10", "program": "dft", "energy_above_hull_meV_per_atom": 13, "magnetic_order": "antiferromagnetic"}, "notes_on_the_results": {"notes": ["In the calculated order, spins are parallel out to 6.17 Å, and opposed in all of the Mn–Mn pairs at 6.27 Å and in none at 7.15 Å. The real crystal's pattern can be another.", "It isn't an altermagnet, since a translation takes one spin's atoms to the other's, which makes the two spins' bands the same at every k-point. None of the orders that were searched is one."]}}